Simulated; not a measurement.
{"formula": "Ni3AuC", "space_group": "Pm-3m", "property": "magnetic ground state among collinear orders", "method": {"name": "r²SCAN", "program": "dft", "known_error": "On metals of V to Ni other than oxides and halides in our tests, it told rightly whether a magnet has a net moment or is an antiferromagnet in 82 of 96, made strong magnets' net moments 14% too large on average, and gave moments to 13 of 22 that have no magnetic order. Its competing phases and elements may have used any of our builds. Put on one zero, their energies agreed within 0.13 meV per atom in nine of ten, but about one magnetic run in fifty ended in another state."}, "notes": ["The moments are spins alone, and a site's is that within a sphere whose radius is about 0.4 of its atom's shortest bond.", "The values with spin–orbit coupling rest on a further run, with no atom moved and the spins started along c. All the others leave it out.", "The polarisation is averaged over about 0.1 eV.", "Moments that are too large can reverse the polarisation's sign, as they do in iron.", "In our tests r²SCAN made most magnetic metals' net moments too large, a few by over half. A weak moment can be several times too large, and even a large one may not be real."], "caution": "Some of these results are doubtful; see the notes after them.", "values": {"magnetic_order": "ferromagnetic", "kind_of_order_is_decided_in_this_method": true, "net_moment_μB_per_formula_unit": 0.91, "magnetisation_T": 0.19, "site_moments_μB": {"Ni": 0.27, "C": 0.06}, "spin_polarisation_at_fermi_level_percent": 31, "with_spin_orbit": {"sizes_of_spin_moments_μB": {"Ni": 0.27}, "net_spin_moment_μB_per_formula_unit": 0.93}, "without_it_on_the_same_k_points": {"sizes_of_spin_moments_μB": {"Ni": 0.28}, "net_spin_moment_μB_per_formula_unit": 0.94}, "list_of_orders": [{"order": "parallel spins", "energy_meV_per_magnetic_atom": 0}, {"order": "parallel spins (0.3 μB on only 1/3 of the Ni)", "energy_meV_per_magnetic_atom": 8.8}, {"order": "no moments", "energy_meV_per_magnetic_atom": 12.9}]}, "structure": {"cell": {"a": 3.81}, "sites": [["Ni", "3c", 0, 0.5, 0.5], ["Au", "1a", 0, 0, 0], ["C", "1b", 0.5, 0.5, 0.5]], "relaxed_in": "r²SCAN", "starting_structure": "a calculated one from the Alexandria database"}, "ground_state": {"method": "r²SCAN", "program": "dft", "energy_above_hull_meV_per_atom": 114}, "notes_on_the_results": {"notes": ["By their coarse meshes of k-points, the list's energies can be several meV off.", "DFT often gives a metal weak moments that the real one lacks, so this one's may not be real.", "This is the lowest state found from seven collinear starts. The list's distances and energies, per Ni, are from rougher runs with fewer k-points, on the structure relaxed from parallel spins. With the full k-points, and relaxed only where that promised a gain, the best other state lies 11.1 meV per Ni higher."]}}